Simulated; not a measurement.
{"formula": "Sr3ScIrO6", "space_group": "R-3c", "property": "band gap", "method": {"name": "HSE06, without phonons or spin–orbit coupling, but for the values that name the coupling", "program": "dft", "known_error": "We have no test on such crystals, and in our tests on nine compounds of Pd, Pt or Ir without moments, none an oxide, fluoride or chloride, HSE06 missed the measured gap by 0.3 eV on average, either way."}, "notes": ["If this gap lies between the filled and the empty d levels of Ir, excitations within that shell can absorb light far below it.", "The change that spin–orbit coupling makes to the gap is from HSE06 made self-consistent with it."], "values": {"band_gap_eV": 3.92, "gap_type": "direct", "valence_top_at": "Γ", "conduction_bottom_at": "Γ", "least_direct_gap_eV": 3.92, "band_gap_with_spin_orbit_eV": 3.82, "least_direct_gap_with_spin_orbit_eV": 3.82}, "structure": {"cell": {"a": 9.674, "c": 11.141}, "sites": [["Sr", "18e", 0.3692, 0, 0.25], ["Sc", "6a", 0, 0, 0.25], ["Ir", "6b", 0, 0, 0], ["O", "36f", 0.0198, 0.1731, 0.3799]], "relaxed_in": "r²SCAN", "starting_structure": "a guess, made by putting other elements into another crystal's structure, and relaxing or resizing it with learned potentials"}, "ground_state": {"method": "r²SCAN", "program": "dft", "energy_above_hull_meV_per_atom": 0, "band_gap_eV": 2.82, "band_gap_with_spin_orbit_eV": 2.71, "magnetic_order": "none"}, "run_times": {"this_property": ["HSE06 single point with band energies, 2 runs (22 atoms, bands at 1 k-point): 22 s (3×3×3 k-mesh) and 29 s (32 k-points) on 16 vCPUs (AMD EPYC).", "HSE06+SOC single point with band energies (22 atoms, 3×3×3 k-mesh, bands at 1 k-point): 4.1 min on 16 vCPUs (AMD EPYC).", "Together these used 79 vCPU-minutes."]}}